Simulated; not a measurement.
{"material": "ZrO2 with Nd on 6.25% of the cation sites and compensating vacancies on 1.56% of the O sites, as a (111) film at -2% biaxial strain", "wanted": "its permittivity, stiffness and piezoelectric constants", "series": ["ZrO2 with 2 X on cation sites and 1 anion vacancy, in a cell of 32 formula units, as a (111) film at -2% strain: the element X changes", "Fluorite oxides with 2 Nd on cation sites and 1 anion vacancy, in a cell of 32 formula units, as a (111) film at -2% strain: the host changes", "ZrO2 with 2 Nd on cation sites and 1 anion vacancy, in a cell of 32 formula units, as a (111) film: the strain changes"], "method": "Plane-wave PAW DFT in our DFT code, at 0 K, in a neutral periodic cell of 32 formula units, Zr30Nd2O63, with a smooth cutoff centred at 570 eV (510 in HSE06). Structures were searched with the learned potential PET-MAD, and relaxed on the forces of r²SCAN+rVV10. The cations are in one fixed quasi-random arrangement. Vacancies and guest anions are on the lowest sites that a search of each stress-free phase found. The search for the tetragonal phase leans against forms in which Hf and Zr lose their eighth bond, so such a form can lie lower. The film is a bulk cell with no surfaces, whose plane is held at this strain from the same composition's stress-free polar phase (positive is tensile). It can stretch and shear out of that plane. The other phases are clamped to that plane, each in the lowest of the orientations that fit it best. One that wasn't found may last in an orientation that fits less well. The 4f shell of Nd is held in the core. Values in r²SCAN, PBEsol and LDA are each relaxed again in that functional, on its own lattice. Gaps are between the last filled and the first empty level on four k-points that include Γ, after a search for lower electronic states, and HSE06's are on the r²SCAN+rVV10 structures. Optical permittivities and Born charges are by perturbation theory, on k-points that our DFT code refines. The ions' harmonic response, the stiffness and the Berry phases are by finite differences on the k-point (¼, ¼, ¼).", "definitions": "Permittivities are relative and at fixed strain, stiffnesses are at fixed field, and piezoelectric constants are the proper ones. All are those of one domain, with no part from moving walls, hopping defects or a change of phase. Axes 1, 2 and 3 are x, y and z, which lie along or near each cell's a, b and c. In the polar phase a is the long axis, and c points along the polarisation as counted from the fluorite structure. The tetragonal phase has a cell like the fluorite's, and its fourfold axis is that of its largest shift, which is usually a. d33f is along the normal of the film, with the plane across it clamped. A mean is a third of the trace. Stiffnesses are the slopes of the stress in the strained state, and C13 is that of σ3. The effective polar frequency is that at which one vibration with all the Born charges' strength would give the ions' part of the permittivity. The shifts are means along axis 3, for a field or a strain along it, and linearity is tested only there. Coordinations are Hoppe's effective ones.", "known_errors": ["Mean errors of r²SCAN+rVV10 against measurements at room temperature, with marks that were set beforehand: monoclinic and polar fluorites' static permittivity, 17% on 4 values (mark 25%); bulk yttria-stabilised zirconia's static permittivity, 21% on 4 values (mark 20%) and 44% on 1 change with doping, which misses; doped tetragonal and cubic films' static permittivity, 41% on 6 values (mark 25%), which misses; yttria-stabilised zirconia's optical permittivity, 9% on 1 value (mark 10%).", "For HfO2 and its alloys alone, the sizes were off by these amounts: static permittivity −31 to +145% (8 values).", "For ZrO2 and its alloys alone, the sizes were off by these amounts: static permittivity −11 to +27% (6 values); optical permittivity +9% (1 value).", "Laboratories differ by up to about half on these permittivities. Stiffnesses, piezoelectric constants, strained films and uncompensated vacancies weren't checked against measurements.", "Against denser k-meshes, in one or two doped cells, the semilocal permittivities, stiffnesses and e33 moved by 0.2% at most, and the shears' e by under 2%, but the one k-point splits tetragonal HfO2's two equal principal values by up to 6%.", "In 16 polar cells VASP, along our DFT code's patterns of shifts, differed on average by 2.9% in the ions' part of ε33, 3.7% in e33 and 0.6% in C33.", "In 3 doped hafnias, the standard deviation between two or three quasi-random arrangements was 0 to 2% in the monoclinic phase's mean static permittivity, 1 to 5% in the polar one's, 18 to 39% in the tetragonal one's and 7 to 43% in e33.", "In 5 doped zirconias, the standard deviation between two or three quasi-random arrangements was 0 to 1% in the monoclinic phase's mean static permittivity, 1 to 10% in the polar one's, 2 to 7% in the tetragonal one's and 3 to 32% in e33."], "doubts": ["Some of these results are doubtful; see the notes after them."], "phases": {"polar orthorhombic (Pca2₁)": {"mean_static_permittivity": {"r²SCAN+rVV10": 26.2, "r²SCAN": 26.9, "PBEsol": 28.0, "LDA": 42.3}, "static_permittivity_normal_to_the_film": {"r²SCAN+rVV10": 28.4, "r²SCAN": 29.0, "PBEsol": 30.5, "LDA": 42.2}, "static_permittivity_11_22_33": {"r²SCAN+rVV10": [21.5, 25.9, 31.3], "r²SCAN": [21.8, 27.0, 31.8], "PBEsol": [22.8, 28.2, 33.0], "LDA": [21.9, 29.4, 75.5]}, "mean_optical_permittivity": {"r²SCAN+rVV10": 4.99, "r²SCAN": 4.97, "PBEsol": 5.44, "LDA": 5.43}, "e33_C_per_m2": {"r²SCAN+rVV10": -1.89, "r²SCAN": -1.48, "PBEsol": -1.67, "LDA": 0.42}, "e31_C_per_m2": {"r²SCAN+rVV10": -0.82, "r²SCAN": -0.97, "PBEsol": -0.55, "LDA": 5.85}, "e32_C_per_m2": {"r²SCAN+rVV10": -2.08, "r²SCAN": -1.91, "PBEsol": -1.87, "LDA": -1.76}, "e15_C_per_m2": {"r²SCAN+rVV10": 0.1, "r²SCAN": 0.05, "PBEsol": 0.19, "LDA": 0.41}, "e24_C_per_m2": {"r²SCAN+rVV10": 0.73, "r²SCAN": 0.76, "PBEsol": 0.79, "LDA": 1.26}, "d33f_pm_per_V": {"r²SCAN+rVV10": -5.37, "r²SCAN": -5.31, "PBEsol": -4.61, "LDA": -3.56}, "C11_C22_C33_GPa": {"r²SCAN+rVV10": [384, 382, 377], "r²SCAN": [365, 384, 385], "PBEsol": [369, 375, 371], "LDA": [303, 420, 399]}, "C23_C13_C12_GPa": {"r²SCAN+rVV10": [133, 133, 164], "r²SCAN": [135, 125, 154], "PBEsol": [135, 133, 162], "LDA": [156, 121, 179]}, "C44_C55_C66_GPa": {"r²SCAN+rVV10": [78, 74, 108], "r²SCAN": [77, 69, 103], "PBEsol": [72, 67, 101], "LDA": [66, 59, 88]}, "gap_eV": {"r²SCAN+rVV10": 4.02, "r²SCAN": 4.09, "PBEsol": 3.59, "LDA": 3.69, "HSE06": 5.14}, "lattice_constants_A": {"r²SCAN+rVV10": [5.245, 5.063, 5.112], "r²SCAN": [5.261, 5.076, 5.128], "PBEsol": [5.229, 5.055, 5.102], "LDA": [5.166, 5.034, 5.066]}, "what_explains_them_in_r²SCAN+rVV10": {"angles_deg": [88.1, 88.4, 88.5], "volume_per_cation_site_A3": 33.89, "density_g_per_cm3": 6.175, "by_element": {"Nd": {"coordination": 6.9, "bond_A": 2.36, "bader_charge_e": 2.21, "mean_born_charge_e": 4.2, "shift_against_O_pm_per_MV_per_cm": 1.29, "shift_against_O_pm_per_percent_of_strain": -2.33}, "Zr": {"coordination": 6.6, "bond_A": 2.13, "bader_charge_e": 2.68, "mean_born_charge_e": 5.35, "shift_against_O_pm_per_MV_per_cm": 1.15, "shift_against_O_pm_per_percent_of_strain": -1.31}, "O": {"coordination": 3.3, "bond_A": 2.135, "bader_charge_e": -1.35, "mean_born_charge_e": -2.68}}, "mean_stress_in_the_plane_GPa": -6.8, "anions'_mean_polar_shift_A": 0.268, "vacancies'_and_guest_anions'_sites": [{"what": "anion vacancy", "bonded_sites": ["Nd", "Zr", "Zr"], "nearest_dopant_A": 2.0}], "effective_polar_frequency_per_cm": 294, "ions'_part_of_the_permittivity_33": {"linear": 26.3, "between fields of ±1 MV/cm": 26.5}, "with_the_ions_clamped": {"e33_C_per_m2": 0.61, "C33_GPa": 439}, "ions'_part_of_e33_C_per_m2": {"linear": -2.5, "between strains of ±0.5%": -2.5}}}, "tetragonal (P4₂/nmc)": {"orientation": "It has its fourfold axis at about 55° to the film's normal.", "mean_static_permittivity": {"r²SCAN+rVV10": 48.2, "r²SCAN": 46.2, "PBEsol": 49.8, "LDA": 35.4}, "static_permittivity_normal_to_the_film": {"r²SCAN+rVV10": 70.7, "r²SCAN": 66.1, "PBEsol": 72.2, "LDA": 41.5}, "static_permittivity's_principal_values": {"r²SCAN+rVV10": [24.1, 31.9, 88.6], "r²SCAN": [23.0, 33.0, 82.7], "PBEsol": [26.2, 34.3, 88.7], "LDA": [28.1, 30.3, 47.7]}, "mean_optical_permittivity": {"r²SCAN+rVV10": 5.04, "r²SCAN": 5.01, "PBEsol": 5.51, "LDA": 5.53}, "gap_eV": {"r²SCAN+rVV10": 4.47, "r²SCAN": 4.47, "PBEsol": 3.95, "LDA": 3.95, "HSE06": 5.59}, "lattice_constants_A": {"r²SCAN+rVV10": [5.183, 5.09, 5.121], "r²SCAN": [5.207, 5.104, 5.139], "PBEsol": [5.163, 5.079, 5.109], "LDA": [5.089, 5.038, 5.07]}, "share_of_Hf_and_Zr_with_eight_bonds_of_those_that_vacancies_allow": {"r²SCAN+rVV10": 0.72, "r²SCAN": 0.61, "PBEsol": 0.72, "LDA": 0.88}, "what_explains_them_in_r²SCAN+rVV10": {"angles_deg": [87.7, 88.9, 88.9], "volume_per_cation_site_A3": 33.74, "density_g_per_cm3": 6.203, "by_element": {"Nd": {"coordination": 7.9, "bond_A": 2.39, "bader_charge_e": 2.22, "mean_born_charge_e": 4.15, "shift_against_O_pm_per_MV_per_cm": 2.07}, "Zr": {"coordination": 6.7, "bond_A": 2.147, "bader_charge_e": 2.69, "mean_born_charge_e": 5.42, "shift_against_O_pm_per_MV_per_cm": 2.52}, "O": {"coordination": 3.4, "bond_A": 2.158, "bader_charge_e": -1.35, "mean_born_charge_e": -2.71}}, "mean_stress_in_the_plane_GPa": -3.9, "anions'_mean_tetragonal_shift_along_a_b_c_A": [0.2, 0.05, 0.1], "vacancies'_and_guest_anions'_sites": [{"what": "anion vacancy", "bonded_sites": ["Zr", "Zr", "Zr", "Zr"], "nearest_dopant_A": 4.3}], "effective_polar_frequency_per_cm": 206, "ions'_part_of_the_permittivity_33": {"linear": 58.8, "between fields of ±1 MV/cm": 59.6}}}, "monoclinic (P2₁/c)": {"not_found": "It relaxed to a structure nearer to the tetragonal phase. It ended 0.17 Å rms from the pure tetragonal phase, with 1 atom over 0.7 Å from its sites, and 10% of the way to the polar phase."}}, "changes": {"from": "ZrO2 with Nd on 6.25% of the cation sites and compensating vacancies on 1.56% of the O sites, as a (111) film at 0% biaxial strain", "the polar phase's static permittivity normal to the film": {"r²SCAN+rVV10": 2.6, "r²SCAN": 2.3, "PBEsol": 3.3, "LDA": 16.6, "methods_agree_on_the_sign": "yes"}, "the polar phase's e33, in C/m²": {"r²SCAN+rVV10": -0.22, "r²SCAN": -0.03, "PBEsol": -0.14, "LDA": 2.22, "methods_agree_on_the_sign": "no"}, "the polar phase's d33 with its plane clamped, in pm/V": {"r²SCAN+rVV10": -2.34, "r²SCAN": -2.2, "PBEsol": -2.03, "LDA": -1.41, "methods_agree_on_the_sign": "yes"}, "the tetragonal phase's static permittivity normal to the film, with its fourfold axis at about 55° to the film's normal": {"r²SCAN+rVV10": 25.0, "r²SCAN": 21.8, "PBEsol": 24.8, "LDA": 3.4, "methods_agree_on_the_sign": "yes", "note": "In at least one method the other case's tetragonal cell is far from its pure phase."}}, "r²SCAN+rVV10_structure_of_the_polar_phase": {"cell_A": [[10.487, 0.16, 0.185], [0.109, 10.123, 0.185], [0.109, 0.16, 10.222]], "fractional_positions": {"Nd": "0.9961 0.0002 0.9948; 0.7492 0.5009 0.7538", "Zr": "0.9854 0.9911 0.4998; 0.0202 0.7527 0.7491; 0.0193 0.7563 0.2505; 0.9881 0.4910 0.9995; 0.9819 0.4893 0.4961; 0.0078 0.2554 0.7480; 0.0181 0.2612 0.2531; 0.7648 0.9836 0.7479; 0.7669 0.9933 0.2547; 0.7396 0.7685 0.0194; 0.7370 0.7605 0.4956; 0.7646 0.4914 0.2478; 0.7330 0.2543 0.0025; 0.7331 0.2566 0.5003; 0.4883 0.9948 0.9991; 0.4837 0.9972 0.4961; 0.5098 0.7708 0.7410; 0.5165 0.7593 0.2545; 0.4975 0.4938 0.0078; 0.4856 0.4895 0.5028; 0.5113 0.2543 0.7526; 0.5158 0.2579 0.2533; 0.2600 0.9883 0.7495; 0.2649 0.9897 0.2469; 0.2395 0.7544 0.0002; 0.2352 0.7569 0.4979; 0.2482 0.4799 0.7385; 0.2679 0.4896 0.2496; 0.2373 0.2640 0.0015; 0.2328 0.2534 0.4961", "O": "0.8615 0.8393 0.8703; 0.8866 0.8475 0.6232; 0.8715 0.8559 0.3757; 0.8775 0.8454 0.1325; 0.9441 0.5858 0.8184; 0.8259 0.5952 0.5569; 0.9354 0.5854 0.3093; 0.8120 0.5841 0.0527; 0.8691 0.3401 0.8792; 0.8790 0.3501 0.6200; 0.8651 0.3568 0.3750; 0.8860 0.3582 0.1275; 0.9267 0.0816 0.7915; 0.8099 0.0807 0.5612; 0.9340 0.0906 0.3182; 0.8103 0.0912 0.0799; 0.6194 0.8717 0.8764; 0.6320 0.8902 0.6261; 0.6161 0.8933 0.3764; 0.6326 0.9008 0.1298; 0.5787 0.6515 0.5801; 0.6885 0.6624 0.3216; 0.5773 0.6554 0.0896; 0.6059 0.3675 0.8849; 0.6235 0.3828 0.6225; 0.6177 0.3954 0.3732; 0.6356 0.3914 0.1272; 0.6739 0.1398 0.8304; 0.5636 0.1536 0.5745; 0.6801 0.1585 0.3262; 0.5618 0.1564 0.0779; 0.3695 0.8531 0.8712; 0.3806 0.8569 0.6176; 0.3660 0.8565 0.3722; 0.3909 0.8555 0.1214; 0.5460 0.6051 0.8404; 0.3311 0.5973 0.5867; 0.4323 0.5923 0.3282; 0.3298 0.5918 0.0730; 0.3649 0.3797 0.8706; 0.3766 0.3503 0.6233; 0.3689 0.3570 0.3760; 0.3847 0.3514 0.1250; 0.4236 0.0901 0.8216; 0.3147 0.0895 0.5733; 0.4300 0.0911 0.3215; 0.3176 0.0885 0.0682; 0.1256 0.8756 0.8641; 0.1349 0.8901 0.6197; 0.1165 0.8909 0.3733; 0.1449 0.8829 0.1290; 0.2036 0.6472 0.8262; 0.0778 0.6468 0.5763; 0.1845 0.6546 0.3256; 0.0680 0.6590 0.0678; 0.1129 0.3846 0.8722; 0.1272 0.3857 0.6206; 0.1186 0.3929 0.3720; 0.1397 0.4040 0.1227; 0.1716 0.1474 0.8322; 0.0647 0.1567 0.5662; 0.1856 0.1567 0.3240; 0.0780 0.1754 0.0838"}}, "notes_on_the_results": {"doubts": ["The methods disagree widely on the polar phase's mean static permittivity: from 26.2 to 42.3.", "The methods disagree widely on the polar phase's e33, in C/m²: from -1.89 to 0.42.", "In r²SCAN+rVV10, r²SCAN and PBEsol the tetragonal cell has distorted with the cell's own period, and only 61 to 72% of the Hf and Zr that could have eight bonds keep them. That can halve its permittivity. The other methods are in a less distorted form."]}, "run_times": ["one phase's search with PET-MAD, and its r²SCAN+rVV10 relaxations in our DFT code, 6 runs (95 atoms): 711 to 2,931 s each on 8 vCPUs (AMD EPYC).", "one phase's r²SCAN+rVV10 relaxations in our DFT code as a clamped film, with starts and steps from PET-MAD, 3 runs (95 atoms): 162 to 428 s each on 8 vCPUs (AMD EPYC).", "r²SCAN+rVV10 relaxations and responses to fields and strains, for 2 phases, in our DFT code (95 atoms): 2,940 s on 16 vCPUs (AMD EPYC 9755).", "the phases relaxed again in r²SCAN, in our DFT code, with steps from PET-MAD (95 atoms): 235 s on 8 vCPUs (Intel Xeon).", "r²SCAN relaxations and responses to fields and strains, for 2 phases, in our DFT code (95 atoms): 2,155 s on 16 vCPUs (Intel Xeon).", "the phases relaxed again in PBEsol, in our DFT code, with steps from PET-MAD (95 atoms): 126 s on 8 vCPUs (AMD EPYC).", "PBEsol relaxations and responses to fields and strains, for 2 phases, in our DFT code (95 atoms): 1,271 s on 16 vCPUs (Intel Xeon).", "the phases relaxed again in LDA, in our DFT code, with steps from PET-MAD (95 atoms): 202 s on 8 vCPUs (AMD EPYC).", "LDA relaxations and responses to fields and strains, for 2 phases, in our DFT code (95 atoms): 1,488 s on 16 vCPUs (Intel Xeon).", "HSE06 single points in our DFT code, with a search for lower electronic states (95 atoms): 19 s on one H100."]}